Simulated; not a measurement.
{"formula": "Li2Si2O5", "space_group": "Pbcn", "property": "phonon spectrum", "method": {"name": "harmonic phonons by finite displacements in r²SCAN", "program": "The DFT code for the forces and phonopy 4.13 for the interpolation, with our own scripts for the force constants and sums", "known_error": "In our tests of r²SCAN on insulators without moments, the highest optical frequency at Γ, without any longitudinal shift, was typically 1.3% from the measured one (91 crystals) and the entropy at 298 K 1.2% (62), with nine in ten within about 6 and 4%, but one soft polar mode was 30% too low."}, "notes": ["The force constants are from frozen waves at 8 distinct wavevectors, on a superlattice that is at least 9 Å across.", "The LO–TO splitting is from Born charges and ε∞ found by perturbation theory with r²SCAN.", "On a superlattice under 10 Å across the displacements may be off by 5% or more, since it has few of the long waves on which they rest.", "The sums over the modes are given whether or not the crystal survives to each temperature, and leave out anharmonicity and thermal expansion.", "An instability between the calculated wavevectors could be missed, as could a weak one to a uniform strain.", "The Debye temperature is that of a Debye spectrum with the same mean frequency, and can lie far from the usual one, which rests on the sound waves.", "The dispersion's lines are in the reciprocal axes of the conventional cell, and run from Γ up to the wave that doubles the primitive cell. A point with * is interpolated, which is least sure for the lowest branches, and can make a real mode imaginary. At ζ = 0 the longitudinal modes have their shift for that direction. On a superlattice under 10 Å across, a low mode with * can be off by half or more, as one was in our test of HfVGe. Only the lowest and the highest modes are listed, and … stands for the rest.", "Wavevectors q are in the reciprocal axes of the conventional cell.", "The remaining notes are on the crystal's structure and ground state.", "The gap in r²SCAN is typically 20 to 30% too narrow, by our tests."], "structure": {"cell": {"a": 5.66, "b": 4.789, "c": 14.639}, "sites": [["Li", "8d", 0.0983, 0.192, 0.0509], ["Si", "8d", 0.0937, 0.3072, 0.8519], ["O", "4c", 0, 0.7568, 0.25], ["O", "8d", 0.0763, 0.2111, 0.5681], ["O", "8d", 0.1495, 0.3561, 0.3614]], "relaxed_in": "r²SCAN", "starting_structure": "a measured one from the Crystallography Open Database"}, "values": {"has_imaginary_modes": false, "highest_frequency_cm-1": 1272, "optical_frequencies_at_gamma_cm-1": [69, 80, 92, 92, 101, 118, 134, 144, 158, 162, 169, 190, 200, 217, 232, 248, 249, 261, 264, 268, 287, 291, 297, 304, 311, 321, 340, 343, 345, 356, 356, 359, 362, 363, 363, 364, 370, 371, 372, 380, 381, 382, 403, 405, 405, 413, 414, 416, 416, 417, 424, 428, 431, 437, 453, 454, 469, 469, 475, 479, 481, 485, 492, 499, 501, 506, 538, 539, 542, 545, 549, 554, 568, 575, 578, 620, 637, 663, 668, 763, 768, 774, 776, 780, 786, 935, 935, 937, 937, 956, 957, 995, 1001, 1007, 1010, 1017, 1024, 1039, 1053, 1087, 1101, 1134, 1137, 1179, 1272], "frequencies_at_zone_boundary_cm-1": {"q = (0, 0, 1/2)": [44, 44, 48, 48, 92, 92, 94, 94, 118, 118, 147, 147, 161, 161, 197, 197, 224, 224, 252, 252, 256, 256, 284, 284, 298, 298, 319, 319, 321, 321, 342, 342, 353, 353, 360, 360, 361, 361, 369, 369, 374, 374, 381, 381, 394, 394, 402, 402, 415, 415, 421, 421, 425, 425, 427, 427, 456, 456, 460, 460, 481, 481, 482, 482, 494, 494, 500, 500, 535, 535, 542, 542, 546, 546, 561, 561, 576, 576, 645, 645, 666, 666, 765, 765, 778, 778, 781, 781, 935, 935, 937, 937, 957, 957, 998, 998, 1009, 1009, 1021, 1021, 1060, 1060, 1096, 1096, 1136, 1136, 1272, 1272], "q = (1/2, 0, 0)": [84, 84, 109, 109, 114, 114, 124, 124, 126, 126, 151, 151, 182, 182, 185, 185, 221, 221, 239, 239, 260, 260, 262, 262, 298, 298, 305, 305, 329, 329, 338, 338, 340, 340, 352, 352, 360, 360, 368, 368, 379, 379, 384, 384, 387, 387, 401, 401, 405, 405, 413, 413, 429, 429, 436, 436, 454, 454, 458, 458, 465, 465, 481, 481, 497, 497, 497, 497, 520, 520, 527, 527, 555, 555, 570, 570, 594, 594, 595, 595, 733, 733, 739, 739, 784, 784, 787, 787, 936, 936, 936, 936, 983, 983, 985, 985, 1036, 1036, 1053, 1053, 1068, 1068, 1084, 1084, 1156, 1156, 1185, 1185], "q = (1/2, 0, 1/2)": [94, 94, 94, 94, 123, 123, 123, 123, 138, 138, 138, 138, 181, 181, 181, 181, 231, 231, 231, 231, 264, 264, 264, 264, 300, 300, 300, 300, 327, 327, 327, 327, 353, 353, 353, 353, 366, 366, 366, 366, 379, 379, 379, 379, 392, 392, 392, 392, 410, 410, 410, 410, 432, 432, 432, 432, 456, 456, 456, 456, 474, 474, 474, 474, 497, 497, 497, 497, 523, 523, 523, 523, 563, 563, 563, 563, 595, 595, 595, 595, 736, 736, 736, 736, 785, 785, 785, 785, 936, 936, 936, 936, 984, 984, 984, 984, 1046, 1046, 1046, 1046, 1072, 1072, 1072, 1072, 1173, 1173, 1173, 1173], "q = (0, 1/2, 0)": [102, 102, 122, 122, 126, 126, 134, 134, 141, 141, 161, 161, 182, 182, 189, 189, 222, 222, 230, 230, 252, 252, 262, 262, 279, 279, 290, 290, 296, 296, 313, 313, 342, 342, 351, 351, 357, 357, 366, 366, 372, 372, 380, 380, 396, 396, 402, 402, 419, 419, 432, 432, 434, 434, 438, 438, 448, 448, 457, 457, 469, 469, 469, 469, 481, 481, 482, 482, 543, 543, 555, 555, 556, 556, 557, 557, 626, 626, 632, 632, 725, 725, 733, 733, 799, 799, 801, 801, 963, 963, 966, 966, 1003, 1003, 1014, 1014, 1024, 1024, 1035, 1035, 1051, 1051, 1070, 1070, 1152, 1152, 1171, 1171], "q = (0, 1/2, 1/2)": [110, 110, 110, 110, 126, 126, 126, 126, 154, 154, 154, 154, 204, 204, 204, 204, 209, 209, 209, 209, 258, 258, 258, 258, 278, 278, 278, 278, 308, 308, 308, 308, 351, 351, 351, 351, 362, 362, 362, 362, 374, 374, 374, 374, 396, 396, 396, 396, 426, 426, 426, 426, 440, 440, 440, 440, 446, 446, 446, 446, 472, 472, 472, 472, 481, 481, 481, 481, 548, 548, 548, 548, 557, 557, 557, 557, 629, 629, 629, 629, 729, 729, 729, 729, 800, 800, 800, 800, 965, 965, 965, 965, 1009, 1009, 1009, 1009, 1027, 1027, 1027, 1027, 1062, 1062, 1062, 1062, 1163, 1163, 1163, 1163], "q = (1/2, 1/2, 0)": [111, 111, 119, 119, 123, 123, 138, 138, 140, 140, 162, 162, 166, 166, 227, 227, 243, 243, 248, 248, 262, 262, 274, 274, 288, 288, 297, 297, 301, 301, 317, 317, 336, 336, 342, 342, 344, 344, 349, 349, 359, 359, 370, 370, 382, 382, 389, 389, 414, 414, 423, 423, 427, 427, 434, 434, 458, 458, 462, 462, 475, 475, 482, 482, 482, 482, 490, 490, 516, 516, 523, 523, 555, 555, 564, 564, 625, 625, 631, 631, 735, 735, 740, 740, 809, 809, 810, 810, 966, 966, 966, 966, 1005, 1005, 1006, 1006, 1026, 1026, 1047, 1047, 1048, 1048, 1060, 1060, 1157, 1157, 1158, 1158], "q = (1/2, 1/2, 1/2)": [114, 114, 114, 114, 128, 128, 128, 128, 147, 147, 147, 147, 201, 201, 201, 201, 245, 245, 245, 245, 275, 275, 275, 275, 290, 290, 290, 290, 312, 312, 312, 312, 332, 332, 332, 332, 347, 347, 347, 347, 370, 370, 370, 370, 386, 386, 386, 386, 414, 414, 414, 414, 434, 434, 434, 434, 462, 462, 462, 462, 472, 472, 472, 472, 490, 490, 490, 490, 520, 520, 520, 520, 559, 559, 559, 559, 628, 628, 628, 628, 738, 738, 738, 738, 810, 810, 810, 810, 966, 966, 966, 966, 1006, 1006, 1006, 1006, 1032, 1032, 1032, 1032, 1058, 1058, 1058, 1058, 1157, 1157, 1157, 1157]}, "dispersion_cm-1": {"(ζ, 0, 0)": {"ζ = 0": [0, 0, 0, 69, 80, 92, 92, 101, 118, 133, 144, 158, 162, 169, 190, 200, 217, "…", 1113, 1136, 1137, 1179, 1272], "ζ = 1/4*": [57, 73, 76, 83, 95, 96, 106, 112, 124, 131, 159, 163, 166, 172, 172, 180, "…", 1105, 1142, 1152, 1172, 1237], "ζ = 1/2": [84, 84, 109, 109, 114, 114, 124, 124, 126, 126, 151, 151, 181, 181, 185, 185, 221, 221, 239, 239, 260, 260, 262, 262, 298, 298, 305, 305, 329, 329, "…", 1053, 1053, 1068, 1068, 1084, 1084, 1156, 1156, 1185, 1185]}, "(0, ζ, 0)": {"ζ = 0": [0, 0, 0, 69, 80, 92, 92, 101, 118, 133, 144, 158, 162, 169, 190, 200, 217, "…", 1124, 1134, 1137, 1179, 1272], "ζ = 1/4*": [68, 87, 90, 91, 105, 110, 112, 135, 135, 144, 154, 162, 175, 195, 200, "…", 1107, 1140, 1142, 1170, 1227], "ζ = 1/2": [102, 102, 122, 122, 126, 126, 134, 134, 141, 141, 161, 161, 182, 182, 189, 189, 222, 222, 230, 230, 252, 252, 262, 262, 279, 279, 290, 290, 296, 296, "…", 1035, 1035, 1051, 1051, 1070, 1070, 1152, 1152, 1171, 1171]}, "(0, 0, ζ)": {"ζ = 0": [0, 0, 0, 69, 80, 92, 93, 101, 118, 133, 144, 158, 162, 169, 190, 200, 217, "…", 1101, 1134, 1137, 1272, 1272], "ζ = 1/4*": [23, 24, 48, 61, 72, 83, 99, 108, 118, 131, 138, 155, 161, 164, 192, "…", 1100, 1135, 1136, 1272, 1272], "ζ = 1/2": [44, 44, 48, 48, 92, 92, 94, 94, 117, 117, 147, 147, 161, 161, 197, 197, 224, 224, 252, 252, 256, 256, 284, 284, 298, 298, 319, 319, 321, 321, "…", 1021, 1021, 1060, 1060, 1096, 1096, 1135, 1135, 1272, 1272]}}, "density_of_states": {"bin_width_cm-1": 100, "percent_of_modes": [2, 11, 11, 19, 19, 9, 4, 5, 2, 6, 9, 3, 1]}, "mean_frequency_cm-1": 513, "mean_frequency_by_element_cm-1": {"Li": 411, "Si": 598, "O": 520}, "debye_temperature_of_the_mean_frequency_K": 984, "widest_gap_cm-1": 123, "branch_groups": [{"branches": 88, "range_cm-1": [0, 812], "kinetic_energy_percent": {"O": 52, "Li": 27, "Si": 21}}, {"branches": 16, "range_cm-1": [935, 1124], "kinetic_energy_percent": {"O": 69, "Si": 30}}, {"branches": 4, "range_cm-1": [1134, 1272], "kinetic_energy_percent": {"O": 77, "Si": 23}}], "zero_point_energy_meV_per_atom": 95.4, "vibrational_free_energy_meV_per_atom": {"50 K": 95, "100 K": 95, "200 K": 89, "298 K": 78, "600 K": 15, "1000 K": -121}, "vibrational_entropy_J_per_K_mol_atoms": {"50 K": 0.5, "100 K": 2.5, "200 K": 7.9, "298 K": 13.4, "600 K": 26.6, "1000 K": 38.1}, "isochoric_heat_capacity_J_per_K_mol_atoms": {"50 K": 1.4, "100 K": 4.7, "200 K": 11.4, "298 K": 15.7, "600 K": 21.5, "1000 K": 23.5}, "isochoric_specific_heat_at_298_K_J_per_g_K": 0.943, "mean_on_site_force_constant_N_per_m": {"Li": 74, "Si": 771, "O": 358}, "rms_displacement_along_one_axis_at_298_K_Å": {"Li": 0.107, "Si": 0.069, "O": 0.093}, "rms_displacement_along_one_axis_at_0_K_Å": {"Li": 0.081, "Si": 0.042, "O": 0.058}, "rms_displacement_by_axis_at_298_K_Å": {"Li": {"a": 0.1, "b": 0.11, "c": 0.109}, "Si": {"a": 0.073, "b": 0.066, "c": 0.07}, "O": {"a": 0.096, "b": 0.088, "c": 0.095}}}, "measured": ["Measured on Li2Si2O5 (phase not stated): heat capacity 138.07 J/(mol K) (298.15 K).", "Measured on Li2Si2O5 (Ccc2): heat capacity 144.7 J/(mol K) (powder, 298.15 K, adiabatic calorimetry).", "Measured on Li2Si2O5 (phase not stated): standard entropy 125.51 J/(mol K) (298.15 K).", "Measured on Li2Si2O5 (Ccc2): standard entropy 122.1 J/(mol K) (powder, 298.15 K, adiabatic calorimetry).", "Measured on Li2Si2O5 (phase not stated): standard entropy 30 cal/(mol K) (298 K)."], "ground_state": {"method": "r²SCAN", "program": "dft", "energy_above_hull_meV_per_atom": 2, "magnetic_order": "none"}, "notes_on_the_results": {"notes": ["The optical frequencies at Γ are without the shift of the longitudinal modes, which takes none above the highest.", "The zone's boundary is listed only where a wave doubles the cell. The softest mode there has 54% of its kinetic energy on O and 38% on Si, and moves the atoms mostly along a. O moves furthest."]}, "run_times": {"this_property": ["r²SCAN single point (36 atoms, 32 k-points): 26 s on 4 vCPUs (AMD EPYC).", "r²SCAN single point, 126 runs: from 7 s (36 atoms, 32 k-points) to 45 s (72 atoms, 16 k-points) on 16 vCPUs, summing to 33 min.", "r²SCAN DFPT permittivity and Born charges with their ground state (36 atoms, 24 k-points, further k-points of its own for the field's response): 20 s on 16 vCPUs (AMD EPYC).", "phonopy, phonon spectrum and thermal properties from given force constants (36 atoms): 8 s on 4 vCPUs (AMD EPYC).", "phonopy, phonon density of states from given force constants (36 atoms): 3 s on 4 vCPUs (AMD EPYC).", "phonopy, phonon dispersion from given force constants (36 atoms): 2 s on 4 vCPUs (AMD EPYC).", "Together these used 8.8 vCPU-hours."]}}